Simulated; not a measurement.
{"step": "RuO(chd)* → RuO* + chd*", "abbreviations": {"chd": "1,3-cyclohexadiene, C6H8"}, "face": "Ru(10-15)", "about": "Part of a network of reactions for the thermal atomic layer deposition of Ru on itself. The slab was cut from the crystal at rev-vdW-DF2's lattice (a = 2.711, c = 4.276 Å), and is 7.2 Å thick, with its lowest 50% of atoms held. It has narrow (0001) terraces, between steps of both close-packed sorts. In rev-vdW-DF2's tests of this slab with Cl, CO and an adatom, a finer k-mesh than the energies' moved an energy of adsorption by up to 0.01 eV (0.6%), a wider cell (where the site was the same) by 0.01 eV (0.6%), and more held layers by 0.13 eV (7.0%), where the percentages are of those energies' mean size.", "method": "Plane-wave PAW DFT in our DFT code. rev-vdW-DF2 made the structures and vibrations, from starts that learned potentials proposed, and r²SCAN+rVV10, optB88-vdW and RPBE are single points on those structures. optB88-vdW is close kin to rev-vdW-DF2, so their agreement shows little, and RPBE has no dispersion, so it binds large fragments too weakly. A star marks what is adsorbed. Each fragment is alone in its cell on a clean face, where a film that grows is crowded and rough. Energies are electronic, with no zero-point energy unless they say so. The slab is Ru80, with its lowest 40 atoms held, in a cell of 1.35 nm² by 25 Å, with a dipole correction. Its k-mesh is 2×2 shifted for structures and 3×3 for energies, which are extrapolated from a Gaussian smearing of 0.2 eV. Each energy had a search for lower electronic states. rev-vdW-DF2's also tested for a magnet, and the other methods have spin only where it found one. Wavenumbers are with the slab held still, so by the reduced mass the stretch of a bond to one of its atoms is too low, by up to about half where that atom is much the lighter. Reactants and products are each at their lowest found, and apart, from runs that aren't among those timed here. Atoms count as bonded within 1.22 times the sum of their covalent radii plus 0.1 Å, and hollows of different stacking aren't told apart.", "search": "The learned potential PET-MAD began 32 scans, and refined the lowest, which it also tried at 24 other places. Another learned potential climbed from 32 copies of the lowest tops. DFT tried 4 of the lowest paths, and a lower one may exist. Moves between sites and conformers are taken to be faster than the step. One calculator jumped between all these structures, which is the likely cause of any warning on its trajectory's energy.", "known_errors": ["Against 15 barriers of small molecules on Ru, Rh, Ir and NiAl, derived from measurements (three are those of functionals that match molecular beams, one of them RPBE), the mean absolute error was 0.41 eV (46% of the mean size) in rev-vdW-DF2, 0.50 (55%) in r²SCAN+rVV10, 0.35 (39%) in optB88-vdW and 0.16 (18%) in RPBE. On average rev-vdW-DF2 put the 7 from the gas 0.56 eV (77%) too low, the 5 splittings on the surface 0.29 eV (31%) too low and the 3 recombinations 0.28 eV (22%) too high. In rev-vdW-DF2, 29 differences between them of over 0.2 eV (0.87 on average) were 58% off, and 86% had the right sign. So rev-vdW-DF2 missed our pass mark (0.2 eV and 25%, with differences under 50% off and 85% right in sign). RPBE met it. Trends between faces are barely tested. No measured case had a halogen, a precursor or a large ligand, or was on Mo or a silicide.", "In all 26 whole reactions that were checked against tabulated enthalpies (of metal halides, carbonyls and RuO₄), all four methods put the way from the gaseous precursor to the film too far uphill, by a mean 1.6 to 1.9 eV a molecule (47% to 57% of the mean size). Their spread doesn't show this error, and how it's shared among the steps is unknown.", "A random 162 steps were searched again on PET-MAD alone, about three times as hard and from another seed. In rev-vdW-DF2 its top was over 0.1 eV lower (about 14% of a typical barrier) in 24, and that much higher in 11. Only 10 of the lower ones were converged saddles that lead to the products, and those were at most 0.5 eV lower.", "As a test of the program alone, VASP made r²SCAN+rVV10 single points on the same structures for 1099 steps of smaller fragments without spin. Its barriers differed from our DFT code's by a mean 0.004 eV (0.6% of their mean size), and by at most 0.03."], "outcome": "The top is a saddle that was converged on DFT's forces, with a negative curvature along its mode. DFT relaxations from its two sides gave the structures before and after it. Those could stop at 0.05 eV/Å, so either may be a shelf and no true minimum.", "top_above_the_reactants_eV": {"rev-vdW-DF2": 0.52, "r²SCAN+rVV10": 0.6, "optB88-vdW": 0.43, "RPBE": 0.37, "range": "0.23 eV, 48% of their mean size (0.17 eV without RPBE)"}, "reaction_energy_eV": {"rev-vdW-DF2": -0.45, "r²SCAN+rVV10": -0.43, "optB88-vdW": -0.53, "RPBE": -0.64, "range": "0.21 eV, 41% of their mean size (0.10 eV without RPBE)", "signs": "agree"}, "rates": {"about": "By transition-state theory, at kT/h over the highest in free energy of the top and the two sides, with no tunnelling, diffusion or count of equivalent paths. Where two fragments meet, a constant is per site, and is to be multiplied by both coverages. The adsorbate's atoms vibrate harmonically on a rigid slab, with imaginary modes and those under 50 cm⁻¹ raised to that, which understates the entropy of what is loosely bound.", "°C": [200, 300, 400], "forward": {"rev-vdW-DF2_zero_point_change_to_the_top_eV": 0.01, "rev-vdW-DF2_prefactor_over_the_top_at_300_°C_per_s": "1.1e+13", "log10_rate_constant_per_s": {"rev-vdW-DF2": [7.3, 8.3, 9.1], "r²SCAN+rVV10": [6.5, 7.7, 8.5], "optB88-vdW": [8.3, 9.1, 9.7], "RPBE": [8.9, 9.7, 10.2], "range": [2.4, 2.0, 1.7], "range_without_RPBE": [1.8, 1.4, 1.2]}}, "backward": {"rev-vdW-DF2_zero_point_change_to_the_top_eV": -0.02, "rev-vdW-DF2_prefactor_over_the_top_at_300_°C_per_s": "3.5e+12", "log10_rate_constant_per_s": {"rev-vdW-DF2": [2.4, 4.2, 5.5], "r²SCAN+rVV10": [1.8, 3.7, 5.0], "optB88-vdW": [2.6, 4.3, 5.6], "RPBE": [2.0, 3.9, 5.2], "range": [0.8, 0.6, 0.6], "range_without_RPBE": [0.8, 0.6, 0.6]}}}, "in_rev-vdW-DF2": {"apart": {"RuO(chd)*": "Ru to 5 Ru; C to 1 Ru (×2); C to 3 Ru; H to 1 Ru; O to 2 Ru", "RuO*": "Ru to 5 Ru; O to 2 Ru", "chd*": "C to 1 Ru (×4)"}, "along_the_path": {"before": {"eV_against_the_top_on_the_structures_mesh": -0.52, "parting_Ru1–C14_Å": 2.29, "bonded": "Ru to 5 Ru; C to 1 Ru (×3); C to 2 Ru; O to 2 Ru"}, "top": {"eV_against_the_top_on_the_structures_mesh": 0.0, "parting_Ru1–C14_Å": 3.35, "bonded": "Ru to 5 Ru; C to 1 Ru (×4); O to 2 Ru"}, "after": {"eV_against_the_top_on_the_structures_mesh": -0.45, "parting_Ru1–C14_Å": 4.59, "bonded": "Ru to 5 Ru; C to 1 Ru (×4); O to 2 Ru"}}, "at_the_top": {"bonds_to_the_slab_Å": {"Ru1–Ru(s)": [2.49, 2.49, 2.53, 2.53, 2.66], "C2–Ru(s)": [2.15], "C4–Ru(s)": [2.25], "C6–Ru(s)": [2.19], "C14–Ru(s)": [2.51], "O16–Ru(s)": [2.06, 2.07]}, "own_bonds_Å": {"C2–C4": 1.46, "C4–C6": 1.43, "C6–C8": 1.52, "C8–C11": 1.53, "C2–C14": 1.44, "C11–C14": 1.52, "Ru1–O16": 2.01}, "bader_charge_e": -0.89, "bader_charges_e": {"Ru1": 0.27, "C2": -0.14, "C4": -0.11, "C6": -0.13, "C8": 0.05, "C11": 0.05, "C14": -0.14, "O16": -0.87}, "work_function_eV": {"clean": 4.87, "with_it": 4.38}, "d_band_centre_of_the_bonded_atoms_when_clean_eV": -1.42, "largest_move_of_a_slab_atom_Å": 0.17, "wavenumbers_cm-1": "101i 60 88 151 152 168 187 218 241 271 307 317 391 500 510 547 564 697 727 774 798 837 862 888 924 958 981 1050 1082 1114 1151 1193 1243 1289 1304 1355 1358 1396 1406 1427 2701 2823 2866 2922 2984 2988 3040 3059", "structure_Å": "Ru1 0.00 0.00 0.53; C2 -4.41 0.19 2.12; H3 -5.07 0.96 2.55; C4 -4.84 -1.20 2.15; H5 -5.90 -1.40 2.33; C6 -3.90 -2.27 2.17; H7 -4.30 -3.25 2.49; C8 -2.44 -2.04 2.53; H9 -1.78 -2.54 1.80; H10 -2.23 -2.54 3.49; C11 -2.08 -0.56 2.65; H12 -1.00 -0.40 2.40; H13 -2.12 -0.27 3.72; C14 -3.00 0.44 1.96; H15 -2.68 1.48 2.11; O16 1.76 0.20 1.49; Ru(s) -0.27 1.40 -1.50; Ru(s) 0.03 -1.44 -1.50; Ru(s) -2.39 -0.25 -0.60; Ru(s) 1.93 1.52 -0.09; Ru(s) 2.20 -1.07 -0.09; Ru(s) -4.61 0.83 0.07; Ru(s) -4.38 -1.92 0.06"}}, "run_times": ["a search for a fragment's poses with the learned potential PET-MAD (96 atoms): 749 s on 16 vCPUs (AMD EPYC).", "a search for a step's saddles with the learned potential PET-MAD (96 atoms): 3,215 s on 16 vCPUs (Intel Xeon).", "rev-vdW-DF2 search for a saddle and its ends in our DFT code, with the learned potential PET-MAD choosing the steps, 2 runs (96 atoms): 2,413 to 2,749 s each on 16 vCPUs (AMD EPYC, Intel Xeon).", "rev-vdW-DF2 relaxation of a slab in our DFT code (80 atoms): 45 s on 16 vCPUs (AMD EPYC).", "rev-vdW-DF2 single point on a slab in our DFT code, with a search for lower electronic states, 3 runs (80 to 96 atoms): 31 to 548 s each on 16 vCPUs (AMD EPYC).", "r²SCAN+rVV10 single point on a slab in our DFT code, with a search for lower electronic states, 2 runs (80 to 96 atoms): 170 to 252 s each on 16 vCPUs (AMD EPYC).", "optB88-vdW single point on a slab in our DFT code, with a search for lower electronic states, 2 runs (80 to 96 atoms): 45 to 74 s each on 16 vCPUs (AMD EPYC).", "RPBE single point on a slab in our DFT code, with a search for lower electronic states, 2 runs (80 to 96 atoms): 39 to 133 s each on 16 vCPUs (AMD EPYC, Intel Xeon).", "searches for saddles and their ends with a learned potential, and not DFT (96 atoms): 58 s on one shared H100.", "rev-vdW-DF2 force constants of an adsorbate by finite differences in our DFT code, 3 runs (96 atoms): 1,052 to 2,552 s each on 16 vCPUs (AMD EPYC, Intel Xeon)."]}